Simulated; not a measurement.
{"material": "amorphous Hf₇₅Si₂₅ oxynitride with 45% N", "family": "amorphous high-κ oxides", "design": {"base": "Hf", "second": "Si", "second_percent": 25, "third": null, "third_percent": 0, "fourth": null, "fourth_percent": 0, "nitrogen": 45}, "nominal_atomic_percent": {"Hf": 28.49, "N": 27.91, "O": 34.11, "Si": 9.5}, "method": "The learned potential PET-MAD-S 1.6 cooled 6 melts of about 100 atoms (starting temperature 4300 to 4500 K) at 96 to 99 K/ps, with its pressure corrected to DFT's, to 45% of their starting temperature, and then to 300 K in a few ps. r²SCAN+rVV10 then relaxed each glass's atoms and volume at 0 K. Springs kept the hot anions from pairing. So fast a quench leaves more disorder than a real glass has, and the composition may really crystallise or unmix. VASP then calculated the cells in r²SCAN+rVV10 at one k-point, without spin. A cell counts as relaxed if no force is over 0.15 eV/Å. A learned potential proposes how the ions follow a strain or a field, and directions in which it slides are pinned. That can leave one cell's modulus a fifth too high. The moduli are Voigt's averages, an upper bound. Neighbours are counted within 1.32 times the cation's usual distance to its three nearest anions, and their means are over the cations. The mean bond length averages each kind of bond's median. The formation energy is from the elements' crystals and molecules, whose runs had their own cutoff and k-meshes, with no correction. The electrons' responses are plain r²SCAN's. The spectrum is of independent electrons on a finer mesh, with the empty bands raised by HSE06's shift. Tauc's line is fitted where α is 30,000 to 200,000 per cm, and no gap is given where it ends well below the cells' lowest transitions. The index is at 633 nm, from ε∞ in a finite field, with that spectrum's dispersion.", "check_against_measurements": {"summary": "Against measurements on dense films and bulk glasses of oxides and oxynitrides, this method's mean error, and its root-mean-square error in a change, were: density 1% low and 5% (45 cases); Young's modulus 18% low and 21% (29 cases); index 1% high and 3% (34 cases); dielectric constant κ 3% low and 37% (76 cases); Tauc gap 13% low and 23% (31 cases, and 1 with no value). Over amorphous materials of all sorts, they were 1% high and 2% for 50 bond lengths, and 1% high and 13% for 53 coordination numbers. No formation energy or thermal conductivity was compared.", "properties": {"density": {"bar": "met", "least_change_taken_as_resolved": "12%"}, "Young's modulus": {"bar": "missed, with an error in a change of 21% (23% among films), against a bar of 11% and 64% for predicting no change", "least_change_taken_as_resolved": "26%"}, "refractive index": {"bar": "missed, with an error in a change of 4.1% among films, against a bar of 3.5% and 19% for predicting no change", "least_change_taken_as_resolved": "7%"}, "dielectric constant κ": {"bar": "missed, with an error in a change of 37% (45% among films), against a bar of 15% and 90% for predicting no change", "least_change_taken_as_resolved": "57%"}, "Tauc gap": {"bar": "missed, with an error in a change of 23%, against a bar of 9% and 39% for predicting no change", "least_change_taken_as_resolved": "26%"}, "mean bond length": {"bar": "missed, with an error in a change of 2.7% among films, against a bar of 2% and 22% for predicting no change", "least_change_taken_as_resolved": "4%"}, "mean coordination number": {"bar": "missed, with an error in a change of 13% (15% among films), against a bar of 10% and 69% for predicting no change", "least_change_taken_as_resolved": "17%"}}}, "density_g_per_cm3": {"mean": 8.379, "standard_error": 0.051, "cells": 6}, "youngs_modulus_gpa": {"mean": 155.345, "standard_error": 4.37, "cells": 6}, "refractive_index": {"mean": 2.277, "standard_error": 0.011, "cells": 4}, "static_dielectric_constant": {"mean": 20.013, "standard_error": 1.185, "cells": 4}, "tauc_gap_ev": {"mean": 3.579, "standard_error": 0.07, "cells": 4}, "mean_coordination": {"mean": 5.474, "standard_error": 0.018, "cells": 6}, "mean_bond_length_angstrom": {"mean": 2.058, "standard_error": 0.004, "cells": 6}, "formation_energy_ev_per_atom": {"mean": -2.598, "standard_error": 0.008, "cells": 6}, "reuss_lower_bound_on_youngs_modulus_gpa": 121.108, "neighbours": {"Hf": {"N": {"number": 2.906, "median_distance_angstrom": 2.157}, "O": {"number": 3.053, "median_distance_angstrom": 2.127}}, "N": {"Hf": {"number": 2.958, "median_distance_angstrom": 2.157}, "Si": {"number": 0.75, "median_distance_angstrom": 1.713}}, "O": {"Hf": {"number": 2.559, "median_distance_angstrom": 2.127}, "Si": {"number": 0.505, "median_distance_angstrom": 1.653}}, "Si": {"N": {"number": 2.211, "median_distance_angstrom": 1.713}, "O": {"number": 1.807, "median_distance_angstrom": 1.653}}}, "spectrum": {"note": "Near and below the gap it includes the defect states that so fast a quench leaves.", "photon_energy_ev": [2.6, 3.1, 3.6, 4.1, 4.6, 5.1, 5.6, 6.1, 6.6], "epsilon_2": [0.0, 0.002, 0.124, 0.419, 1.339, 2.294, 3.424, 4.365, 4.842]}, "notes_on_the_results": {"remarks": ["HSE06's highest filled and lowest empty levels at Γ, which may be a defect's, lie 3.66, 3.28, 3.37, 3.22 eV apart in the cells. It puts the six levels on each side of the gap 0.84 eV further apart, on average, than r²SCAN does.", "Tauc's line is fitted to the cells' mean r²SCAN spectrum of independent electrons, raised by that much, where α is 30,000 to 200,000 cm⁻¹. α first reaches 10,000 cm⁻¹ at 3.65 eV and 100,000 cm⁻¹ at 4.55 eV.", "The cells' own indices are 2.279, 2.301, 2.279, 2.248, and those cells' mean density is 8.353 g/cm³."]}, "run_times": ["melt and quench on the learned potential PET-MAD-S 1.6 (with VASP's single points, to correct its pressure), 6 runs (100 atoms): 5,000 to 8,466 s each on 4 vCPUs (AMD EPYC).", "r²SCAN+rVV10 relaxation in VASP, 6 runs (100 atoms): 423 to 868 s each on 16 vCPUs (AMD EPYC, Intel Xeon).", "r²SCAN response to a field in VASP, 4 runs (100 atoms): 1,848 to 2,936 s each on 16 vCPUs (AMD EPYC, Intel Xeon).", "r²SCAN+rVV10 force constants in VASP, 4 runs (100 atoms): 443 to 1,547 s each on 16 vCPUs (AMD EPYC, Intel Xeon).", "r²SCAN+rVV10 elastic constants in VASP, 6 runs (100 atoms): 884 to 1,363 s each on 16 vCPUs (AMD EPYC, Intel Xeon).", "HSE06 levels in VASP, 4 runs (100 atoms): 170 to 326 s each on 16 vCPUs (AMD EPYC).", "r²SCAN optical spectrum in VASP, 4 runs (100 atoms): 484 to 953 s each on 16 vCPUs (AMD EPYC).", "r²SCAN response to a field in VASP (again, by damped steps, as the Born charges had missed their sum rule) (100 atoms): 4,369 s on 16 vCPUs (AMD EPYC)."]}